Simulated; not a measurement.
{"formula": "Y3Si6N11", "space_group": "P4bm", "property": "surface energy and band edges", "of": {"face": "(1 0 0)", "termination": "N, with Si at 0.15 Å beneath it as cut"}, "method": {"name": "r²SCAN on a slab, with HSE06 for the band edges that are marked so", "program": "dft", "known_error": "In our tests on ten faces, ionisation energies were on average 0.4 eV off in HSE06 and 0.8 in r²SCAN, and up to 1.1 and 1.7 too low (MgO), and seven faces' affinities 0.3 and 0.4 eV off on average, and up to 0.9 and 1.2; the surface energy is untested."}, "notes": ["The band edges are the crystal's own, and leave out the face's states in the gap.", "The cut breaks 16.7 Y–N (2.34 to 2.90 Å) and 8.3 Si–N (1.73 to 1.75 Å) bonds per nm², for the two new faces together.", "The slab is bare and stoichiometric. A learned potential (PET-OMat) chose its cut and starting positions, from which r²SCAN relaxed it, with its middle held. A reconstruction may have been missed.", "The remaining notes are on the crystal's structure and ground state.", "The gap in r²SCAN is typically 20 to 30% too narrow, by our tests."], "caution": "Some of these results are doubtful; see the notes after them.", "structure": {"cell": {"a": 9.9, "c": 4.85}, "sites": [["Y", "2a", 0, 0, 0], ["Y", "4c", 0.1826, 0.6826, 0.0128], ["Si", "4c", 0.3809, 0.8809, 0.07], ["Si", "8d", 0.0798, 0.2083, 0.5579], ["N", "2b", 0.5, 0, 0.1012], ["N", "4c", 0.3476, 0.8476, 0.7218], ["N", "8d", 0.0791, 0.2235, 0.2036], ["N", "8d", 0.0793, 0.8189, 0.6799]], "relaxed_in": "r²SCAN", "starting_structure": "a calculated one from the Materials Project", "slab": {"atoms": 120, "thickness_A": 29.7, "surface_cell": {"a": 4.85, "b": 9.9, "gamma": 90.0}}}, "values": {"surface_energy_J_per_m2": 2.57, "ionisation_energy_eV": 5.19, "electron_affinity_eV": 1.69, "ionisation_energy_hse06_eV": 5.66, "electron_affinity_hse06_eV": 1.36, "gap_at_face_eV": 2.43, "filled_surface_states_above_valence_top_eV": 0.21, "empty_surface_states_below_conduction_bottom_eV": 0.87, "tensile_surface_stress_averaged_over_directions_N_per_m": -0.3, "outer_atoms_move_out_from_slab_middle_A": {"N": -0.02}}, "ground_state": {"method": "r²SCAN", "program": "dft", "energy_above_hull_meV_per_atom": 0, "magnetic_order": "none"}, "notes_on_the_results": {"notes": ["The surface stress isn't converged with thickness: a thinner slab gives -0.1 N/m."]}, "run_times": {"this_property": ["The learned potential PET-OMat, first guess at the structure, which DFT may not use (40 atoms): 13 s on 4 vCPUs (AMD EPYC).", "The learned potential PET-OMat, screening and relaxations of candidate slabs, 4 runs: from 2.1 min (at most 128 atoms, 1 face) to 9.4 min (at most 128 atoms, 7 faces) on 16 vCPUs, summing to 23 min.", "r²SCAN single point, 18 runs: from 17 s (80 atoms, 6 k-points, cell with vacuum) to 6.4 min (200 atoms, 25 k-points, cell with vacuum) on 16 vCPUs (AMD EPYC), summing to 31 min.", "r²SCAN single point, 3 runs (40 atoms): from 26 s (45 k-points) to 33 s (40 k-points) on 4 vCPUs (AMD EPYC), summing to 88 s.", "r²SCAN relaxation in a fixed cell, 7 runs (cell with vacuum): from 35 s (80 atoms, 8 k-points, 6 steps) to 3.0 min (120 atoms, 24 k-points, 6 steps) on 16 vCPUs (AMD EPYC), summing to 9.9 min.", "r²SCAN single point with band energies, 2 runs (cell with vacuum): 2.1 min (120 atoms, 15 k-points, bands at 22 k-points) and 2.6 min (200 atoms, 9 k-points, bands at 10 k-points) on 16 vCPUs (AMD EPYC).", "r²SCAN single point with band energies, 2 runs (40 atoms, bands at 1 k-point): 14 s (12 k-points) and 29 s (45 k-points) on 4 vCPUs (AMD EPYC).", "HSE06 single point with band energies (40 atoms, 12 k-points, bands at 1 k-point): 26 s on 16 vCPUs (AMD EPYC).", "HSE06 single point, 3 runs (cell with vacuum): from 1.8 min (80 atoms, 6 k-points) to 3.7 min (80 atoms, 10 k-points) on 16 vCPUs (AMD EPYC), summing to 9.2 min.", "Together these used 21 vCPU-hours.", "These runs were for 4 cuts of its faces together."]}}